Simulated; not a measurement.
{"formula": "ZrS2", "space_group": "C2/m", "property": "band gap", "method": {"name": "HSE06, without phonons or spin–orbit coupling, but for the values that name the coupling", "program": "dft", "known_error": "In our tests on 150 semiconductors to which it gave 1 to 4 eV, HSE06 missed the measured gap by 0.3 eV on average, and was up to about 1 eV too narrow in ionic ones."}, "notes": ["HSE06's band edges were sought on its k-mesh, at points where the ground state's bands lie at or near their edges, and where its own levels pointed to a narrower gap. So a place that symmetry doesn't fix is usually taken from those bands, and is only rough.", "Coordinates of k are in the reciprocal axes of the conventional cell."], "values": {"band_gap_eV": 1.79, "gap_type": "indirect", "valence_top_at": "near k = (0.37, 0, 0.05)", "conduction_bottom_at": "near k = (0.67, 0, −0.33)", "least_direct_gap_eV": 1.94, "least_direct_gap_at": "near k = (0.53, 0, 0.03)", "band_gap_with_spin_orbit_eV": 1.78}, "measured": ["Measured on ZrS2 (1T, P-3m1): band gap 1.68 eV.", "Measured on ZrS2 (C6, P-3m1): band gap 1.68 eV (indirect).", "Measured on ZrS2 (P-3m1): band gap 1.7 eV."], "structure": {"cell": {"a": 18.897, "b": 3.716, "c": 5.953, "beta": 90.71}, "sites": [["Zr", "2a", 0, 0, 0], ["Zr", "4i", 0.3349, 0, 0.4908], ["S", "4i", 0.1113, 0, 0.7432], ["S", "4i", 0.219, 0, 0.2685], ["S", "4i", 0.4445, 0, 0.7673]], "relaxed_in": "r²SCAN", "starting_structure": "a calculated one from the Open Quantum Materials Database"}, "ground_state": {"method": "r²SCAN", "program": "dft", "energy_above_hull_meV_per_atom": 55, "band_gap_eV": 1.31, "magnetic_order": "none"}, "notes_on_the_results": {"notes": ["The gap with spin–orbit coupling is HSE06's, less the 0.01 eV that the coupling takes from the gap in r²SCAN on this structure.", "The remaining notes are on the crystal's structure and ground state.", "The crystal lies 55 meV per atom above another structure of this formula, one from the Materials Project in space group P-3m1."]}, "run_times": {"this_property": ["HSE06 single point with band energies (9 atoms, 100 k-points, bands at 7 k-points): 22 s on 16 vCPUs (AMD EPYC).", "r²SCAN+SOC single point with band energies (9 atoms, 48 k-points, with a search for the band edges over many further k-points): 14 s on 16 vCPUs (AMD EPYC).", "Together these used 9.6 vCPU-minutes.", "Of these, the runs added for a study of the band edges with spin–orbit coupling (methods run: r²SCAN+SOC) used 3.7 vCPU-minutes.", "A calculation may also rest on runs that weren't added for it."]}}